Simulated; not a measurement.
{"formula": "Co(C2H8N2)(C2O4)", "space_group": "P-1", "property": "refractive index and optical absorption", "method": {"name": "r²SCAN+rVV10 by independent particles, moved to HSE06's gap, without excitons, local fields, phonons or spin–orbit coupling", "program": "dft", "known_error": "We have no test on magnets, and in our tests on 54 other crystals with direct gaps over 1.2 eV, it missed the refractive index measured below the gap by 3% on average."}, "notes": ["The onsets share the error of HSE06's gap. In our tests on 44 magnetic insulators of 3d metals, HSE06 missed the measured gap, mostly an edge of absorption, by 0.7 eV on average, and was usually too wide.", "The remaining notes are on the crystal's structure and ground state.", "Without a U, the gap in r²SCAN+rVV10 of a compound with moments on an open d shell can be several times too narrow.", "r²SCAN+rVV10 can choose the wrong magnetic order, or give one to a crystal that really has none."], "caution": "Some of these results are doubtful; see the notes after them.", "structure": {"cell": {"a": 5.409, "b": 5.468, "c": 5.745, "alpha": 105.33, "beta": 94.31, "gamma": 101.52}, "sites": [["N", "2i", 0.3023, 0.1369, 0.2997], ["H", "2i", 0.2245, 0.8592, 0.4902], ["H", "2i", 0.2514, 0.2725, 0.4353], ["H", "2i", 0.4218, 0.7884, 0.2599], ["H", "2i", 0.4575, 0.2323, 0.2418], ["Co", "1a", 0, 0, 0], ["C", "2i", 0.0974, 0.493, 0.9083], ["C", "2i", 0.3817, 0.9427, 0.4061], ["O", "2i", 0.1632, 0.6895, 0.8332], ["O", "2i", 0.1752, 0.2869, 0.847]], "relaxed_in": "r²SCAN+rVV10", "starting_structure": "a measured one from the Crystallography Open Database"}, "values": {"refractive_index_at_long_wavelengths": 1.64, "electronic_permittivity": 2.7, "refractive_index_at_589_nm": 1.67, "refractive_index_at_589_nm_by_polarisation": {"at 49° from a": 1.57, "at 42° from c": 1.6, "at 3° from b": 1.81}, "birefringence_at_long_wavelengths": 0.221, "birefringence_at_589_nm": 0.243, "abbe_number": 41, "onset_of_direct_absorption_at_1_per_μm_eV": 4.06, "onset_above_band_gap_eV": 0.33, "onset_of_direct_absorption_at_10_per_μm_eV": 4.3, "direct_absorption_at_589_nm_per_μm": 0, "efficiency_of_an_ideal_solar_cell_0.5_μm_thick_by_direct_absorption_percent": 0.0}, "ground_state": {"method": "r²SCAN+rVV10", "program": "dft", "energy_above_hull_meV_per_atom": 104, "magnetic_order": "antiferromagnetic"}, "notes_on_the_results": {"notes": ["Every transition is moved up by 2.10 eV, which makes the least direct gap 3.96 eV, as in HSE06. The band gap in HSE06 is 3.73 eV, and without phonons nothing is absorbed between the two.", "The transition across r²SCAN+rVV10's least direct gap is forbidden or nearly so: its Kane energy 2|p|²/m is under 0.01 eV. No transition at that point up to 3.0 eV higher has a mean Kane energy of 1 eV.", "Some polarisation reaches 1 per μm at 4.04 eV, and each has done so by 5.50 eV. But they don't all reach it at once until 5.85 eV.", "Up to 11 eV, the mean ε₂, smoothed, has 5 peaks, of which the lowest in energy and the most prominent are 0.98 at 4.4 eV, 0.84 at 5.9 eV, 1.2 at 6.5 eV and 2.2 at 7.9 eV.", "The shift exceeds the gap that it corrects, so the strength of the absorption near the edge is uncertain. Where that absorption is strong, the index is uncertain too, even at long wavelengths. In a magnet one shift for all transitions is crude, and those within an ion's own shell, which colour many such crystals, are missing. Local fields would lower the index and the absorption most for light polarised perpendicular to its layers. In our tests on four layered semiconductors, that index less the one within the layers was 0.2 to 0.6 too high, so a large birefringence may be half the real one, and a small one many times too small or of the wrong sign.", "The remaining notes are on the crystal's structure and ground state.", "The crystal's relaxation began in space group C2/m with 19 atoms in the primitive cell, and didn't keep that symmetry."]}, "run_times": {"this_property": ["HSE06 single point with band energies (38 atoms, 24 k-points, bands at 7 k-points, spin-polarised): 1.7 min on 16 vCPUs (AMD EPYC).", "r²SCAN+rVV10 single point with independent-particle optics, 2 runs (38 atoms, 140 k-points, spin-polarised): 2.7 min (1 k-point for the optics, 58 empty bands) and 23 min (94 empty bands) on 16 vCPUs (AMD EPYC).", "Together these used 7.4 vCPU-hours."]}}